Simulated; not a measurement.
{"material": "amorphous HfSiO₄", "defect": "Hf in place of Si", "method": "These results are calculated by density functional theory, in the hybrid HSE06 unless a key names another functional. The film is modelled by 6 periodic cells, with no surface, which were chosen from 8 for a low energy, a wide gap and few dangling bonds. First the learned potential PET-MAD-S 1.6 quenched them from the melt at about 70 K/ps, with springs to keep hot anions from pairing. r²SCAN then aged each by keeping whichever of over 100 local disturbances lowered it, and r²SCAN+rVV10 relaxed it to zero stress. Plain r²SCAN then relaxed its atoms once more. Each site is a random Si atom of a cell. The film only relaxes about the defect, and isn't melted or annealed with it, so an impurity that was there during growth may be bonded otherwise. Our plane-wave PAW DFT code relaxed each charge at fixed volume and spin, first in r²SCAN (500 eV) from distorted starts and from the neighbouring charges' structures, and then in HSE06 (450 eV) from the best of those, at Γ. Spin–orbit coupling and zero-point motion are left out. Charged cells have Kumagai and Oba's correction, and vertical levels that of Gake et al., both in our own code, with the film's dielectric constants from perturbation theory in r²SCAN, at Γ in one to three of its cells.", "known_error": "In our tests, mostly on vacancies, H and main-group guests in oxides and nitrides, a site's thermodynamic level in HSE06 moved by 0.05 eV in VASP at the same structures (root mean square), by 0.2 in a cell four times as large, and by 0.2 with 60% more starts, which moved a mean of six sites by 0.1. Most hardly moved, and a few by 1 eV or more. Those starts moved HSE06's vertical levels by 0.4 eV, and formation energies in both HSE06 and r²SCAN by 0.2, apart from two sites in Si₃N₄. Where we compared them, HSE06's gaps of such cells lay from about 1.5 eV under measured ones (SiO₂ and AlN) to about 1 over (Nb₂O₅), so whether a level near an edge is in a real film's gap isn't settled.", "check_against_measurements": "In HSE06, eleven vertical levels in amorphous oxides were 0.9 eV from measured absorption, photoemission and detrapping energies (root mean square), which misses our bar of 0.6, though an absorption also has the attraction that these leave out. The error in a change was 1.2 eV, against 2.1 for predicting none. HSE06's thermodynamic levels in two silicate glasses failed against redox potentials in melts: under 80% of pairs were in order, and changes were worse than predicting none. A melt compensates each charge and these cells don't, and the errors follow the defect's charge, by about 1 eV for each unit.", "definitions": "A level is the Fermi level at which two relaxed charges are equal in energy, whatever barrier lies between them. A vertical level keeps the atoms of its first charge, and has no attraction between electron and hole. Each method's edges are its own highest filled and lowest empty levels of the same cell with nothing added. They can be tail states, and they and the film's own traps can lie on the miscoordinated atoms that a fast quench leaves. U is the level at which a charge gains an electron less that at which it loses one. It is given only at sites where every carrier is on or beside the defect, and the spin on the Hf changes in both steps with no bond between anions made or broken, so its mean needn't be the difference of the mean levels. A carrier counts as spread if under about half of it lies in a sphere of 15 atoms' volume. So small a cell can't hold a shallow, hydrogen-like state. A state with no unpaired electron is spin-restricted. Each method has its own state of each charge, which is the lowest that it found, except that one with a spread carrier has to be 0.7 eV lower to count, and one with a carrier trapped elsewhere 0.5 eV. Charges that weren't tried can be lower, as the film itself can trap further carriers. A bond is any contact within 0.45 Å of the covalent radii's sum that no third atom bridges at over 80°. Formation energies have the Fermi level at the method's own valence edge, and exchange atoms with hcp Hf and Si. They leave out what the glass itself gained, where undoing the defect shows a gain. If the Hf held all the change, its formal valence would be the charge plus 4. An atom's spin or share is that in its Voronoi cell.", "charges_tried": ["+1", "0", "−1"], "site": "2 of 6", "place_angstrom": [7.08, 0.92, 4.85], "bonds_of_the_Si_that_was_there_in_r2scan": "O at 1.60, O at 1.62, O at 1.63, O at 1.64 Å", "the_host_cells_atoms_by_number_of_bonds_in_r2scan": {"Hf": {"5": 3, "6": 8, "7": 5, "8": 2}, "O": {"2": 35, "3": 32, "4": 5}, "Si": {"4": 18}}, "structure_before_relaxing_made_from_the_r2scan_host": {"lattice_angstrom": [[11.216, -0.168, -0.146], [-0.168, 11.274, -0.493], [-0.139, -0.49, 11.715]], "positions_angstrom": {"Hf1": [1.93, 1.25, 8.39], "Hf2": [2.91, 9.06, 1.54], "Hf3": [10.09, 8.39, 4.92], "Hf4": [0.16, 4.84, 1.02], "Hf5": [9.53, 5.81, 10.0], "Hf6": [2.87, 10.13, 9.76], "Hf7": [6.29, 4.38, 2.33], "Hf8": [3.73, 6.86, 9.02], "Hf9": [10.75, 9.46, 1.72], "Hf10": [5.75, 0.67, 1.84], "Hf11": [1.45, 8.65, 7.02], "Hf12": [9.83, 2.53, 3.53], "Hf13": [9.43, 9.12, 8.58], "Hf14": [6.83, 5.53, 8.17], "Hf15": [1.08, 7.36, 10.75], "Hf16": [6.08, 7.21, 0.32], "Hf17": [0.97, 0.13, 5.03], "Hf18": [6.47, 8.53, 9.3], "O19": [9.74, 5.62, 2.14], "O20": [7.27, 0.01, 6.18], "O21": [1.06, 9.47, 5.3], "O22": [1.35, 10.7, 2.19], "O23": [5.61, 6.73, 10.04], "O24": [9.31, 8.12, 2.23], "O25": [11.22, 6.27, -0.28], "O26": [7.49, 9.39, 7.6], "O27": [4.58, 8.04, 1.12], "O28": [2.6, 1.83, 1.89], "O29": [9.45, 2.21, 8.17], "O30": [4.78, 4.81, 3.42], "O31": [7.71, 4.03, 3.76], "O32": [6.89, 4.81, 6.34], "O33": [3.09, 2.79, 7.92], "O34": [0.94, 1.02, 6.74], "O35": [7.64, 3.45, 0.33], "O36": [2.51, 5.75, 4.5], "O37": [10.19, -0.3, 8.95], "O38": [7.93, 9.89, 9.94], "O39": [8.47, 1.25, 4.09], "O40": [7.17, 4.47, 9.86], "O41": [9.7, 3.88, 11.03], "O42": [3.83, 0.64, 9.33], "O43": [7.16, 6.43, 2.04], "O44": [5.62, 9.14, 5.75], "O45": [0.48, 1.97, 9.48], "O46": [6.55, 2.37, 5.43], "O47": [9.89, 2.95, 1.48], "O48": [4.76, 4.96, 8.35], "O49": [11.25, 4.01, 7.08], "O50": [0.69, 6.78, 6.68], "O51": [2.0, 0.77, -0.49], "O52": [8.05, 7.11, 8.97], "O53": [5.71, 2.35, 10.27], "O54": [11.26, 1.35, 3.76], "O55": [1.95, -0.84, 8.53], "O56": [7.51, 0.28, 1.08], "O57": [3.42, 7.96, 6.87], "O58": [9.55, 10.2, 0.39], "O59": [0.28, 7.05, 3.86], "O60": [8.51, 6.8, -0.02], "O61": [8.97, 4.82, 8.13], "O62": [2.76, 0.8, 4.42], "O63": [4.92, 6.66, 5.15], "O64": [4.0, 4.26, 5.93], "O65": [10.4, 7.92, 9.88], "O66": [4.52, 8.95, 9.31], "O67": [2.79, 6.28, 10.58], "O68": [2.41, 8.95, 11.32], "O69": [0.91, 8.43, 1.08], "O70": [9.02, 3.35, 5.86], "O71": [3.8, 10.9, 1.83], "O72": [0.2, 5.91, 9.16], "O73": [5.77, 7.29, 7.58], "O74": [6.1, 0.27, 3.76], "O75": [1.98, 8.13, 9.0], "O76": [10.45, 9.96, 3.64], "O77": [1.57, 5.7, 2.08], "O78": [9.32, 1.36, 10.7], "O79": [4.89, 0.57, -0.14], "O80": [2.42, 5.34, 7.86], "O81": [9.3, 6.49, 4.73], "O82": [10.82, 4.25, 3.93], "O83": [3.54, 2.85, -0.38], "O84": [6.97, 9.04, -0.13], "O85": [8.25, 8.99, 5.14], "O86": [5.72, 2.57, 1.97], "O87": [-0.79, 8.85, 7.06], "O88": [5.74, 5.06, 0.31], "O89": [2.63, 7.98, 3.17], "O90": [1.11, 3.29, 0.37], "Si91": [2.23, 2.15, 0.32], "Si92": [10.29, 5.73, 3.76], "Si93": [9.19, 3.06, 0.0], "Si94": [7.47, 3.69, 5.36], "Si95": [4.91, 7.8, 6.26], "Si96": [8.21, -0.95, 0.35], "Si97": [8.7, 6.79, 1.59], "Si98": [3.6, 4.21, 7.48], "Si99": [6.42, 3.61, 10.97], "Si100": [4.05, 5.35, 4.75], "Si101": [7.13, 9.71, 6.02], "Si102": [10.17, 1.27, 9.29], "Si103": [1.81, 6.64, 3.36], "Si104": [4.61, 1.87, -1.09], "Si105": [2.7, 0.56, 2.85], "Si106": [0.77, 5.55, 7.69], "Si107": [9.69, 3.58, 7.34], "Hf108": [7.08, 0.92, 4.85]}}, "gap_in_hse06_ev": 6.01, "gap_in_r2scan_ev": 4.84, "levels": [{"charges": "+1/0", "above_valence_edge_in_hse06_ev": 0.38, "below_conduction_edge_in_hse06_ev": 5.63, "above_valence_edge_in_r2scan_ev": -0.3, "notes_on_hse06": ["Here the spin changes on the atoms beside the Hf, and hardly on the Hf itself."]}, {"charges": "0/−1", "above_valence_edge_in_hse06_ev": 5.7, "below_conduction_edge_in_hse06_ev": 0.31, "above_valence_edge_in_r2scan_ev": 4.79, "notes_on_hse06": ["Here a carrier lies mainly on the film's atoms beyond the defect's first neighbours at charge −1, in a trap that the film has anyway or that the defect made."]}], "vertical_levels": [{"from_charge": "+1", "to_charge": "0", "above_valence_edge_in_hse06_ev": 2.07, "below_conduction_edge_in_hse06_ev": 3.94}], "states_in_hse06": [{"charge": "+1", "unpaired_electrons": 1, "carriers": "on or beside the defect", "lowest_of_the_charges_tried_at_fermi_levels": "below 0.38 eV", "formation_energy_in_r2scan_ev": -0.16, "correction_included_in_hse06_ev": 0.46, "bonds_of_the_added_Hf": "O at 1.87, O at 1.92, O at 1.93, O at 2.09 Å", "atoms_with_most_spin": [{"atom": "O74", "spin": 0.85, "from_the_added_atom_angstrom": 2.1, "bonds": "Hf at 2.09, Hf at 2.12 Å"}], "other_minima": [{"uncorrected_energy_over_this_in_hse06_ev": -0.17, "unpaired_electrons": 1, "carriers": "some trapped elsewhere in the film"}, {"uncorrected_energy_over_this_in_hse06_ev": -0.12, "unpaired_electrons": 1, "carriers": "some trapped elsewhere in the film"}], "unpaired_electrons_tried_in_either_method": [1], "starts": {"HSE06": 3, "r²SCAN": 10}, "largest_force_ev_per_angstrom": 0.024, "relaxed_positions_of_atoms_that_moved_over_0.15_angstrom": {"Hf10": [5.73, 0.67, 1.56], "O20": [7.16, 0.0, 6.51], "O26": [7.53, 9.24, 7.64], "O32": [7.02, 5.1, 6.32], "O39": [8.35, 1.28, 3.98], "O46": [6.37, 2.74, 5.5], "O74": [6.16, -0.35, 3.37], "O79": [4.9, 0.63, -0.28], "O85": [8.28, 9.16, 5.14], "O86": [5.83, 2.43, 2.28], "Si94": [7.49, 3.91, 5.38], "Si104": [4.57, 1.93, -1.24], "Hf108": [6.76, 0.95, 4.89]}}, {"charge": "0", "unpaired_electrons": 0, "lowest_of_the_charges_tried_at_fermi_levels": "above 0.38 eV and below 5.70 eV", "formation_energy_in_r2scan_ev": -0.46, "bonds_of_the_added_Hf": "O at 1.90, O at 1.91, O at 1.95, O at 1.96 Å", "unpaired_electrons_tried_in_either_method": [0], "starts": {"HSE06": 2, "r²SCAN": 9}, "largest_force_ev_per_angstrom": 0.017, "relaxed_positions_of_atoms_that_moved_over_0.15_angstrom": {"O20": [7.23, -0.03, 6.6], "O26": [7.55, 9.18, 7.66], "O32": [7.0, 5.07, 6.32], "O39": [8.51, 1.33, 3.96], "O46": [6.39, 2.72, 5.43], "O71": [3.72, 10.95, 1.67], "O74": [6.02, -0.07, 3.54], "O86": [5.77, 2.51, 2.11], "Si94": [7.48, 3.89, 5.35], "Hf108": [6.92, 0.91, 4.91]}}, {"charge": "−1", "unpaired_electrons": 1, "carriers": "some trapped elsewhere in the film", "lowest_of_the_charges_tried_at_fermi_levels": "above 5.70 eV", "formation_energy_in_r2scan_ev": 4.33, "correction_included_in_hse06_ev": -0.07, "bonds_of_the_added_Hf": "O at 1.91, O at 1.91, O at 1.96, O at 1.96 Å", "atoms_with_most_spin": [{"atom": "Hf18", "spin": 0.31, "from_the_added_atom_angstrom": 6.1, "bonds": "O at 2.04, O at 2.10, O at 2.10, O at 2.15, O at 2.21, O at 2.26, O at 2.40 Å"}, {"atom": "Hf14", "spin": 0.29, "from_the_added_atom_angstrom": 5.7, "bonds": "O at 2.00, O at 2.07, O at 2.17, O at 2.20, O at 2.22, O at 2.33, O at 2.41 Å"}], "unpaired_electrons_tried_in_either_method": [1], "starts": {"HSE06": 2, "r²SCAN": 9}, "largest_force_ev_per_angstrom": 0.016, "relaxed_positions_of_atoms_that_moved_over_0.15_angstrom": {"O20": [7.14, -0.02, 6.66], "O21": [0.91, 9.52, 5.3], "O26": [7.52, 9.07, 7.57], "O31": [7.76, 4.18, 3.78], "O32": [7.04, 5.22, 6.31], "O46": [6.4, 2.8, 5.51], "O52": [8.22, 7.09, 9.09], "O57": [3.29, 8.2, 6.58], "O71": [3.75, 10.91, 1.68], "O73": [5.45, 7.26, 7.58], "O74": [6.0, 0.05, 3.59], "O85": [8.27, 9.27, 5.06], "Si94": [7.48, 3.99, 5.4], "Hf108": [6.9, 0.98, 4.99]}}]}